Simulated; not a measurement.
{"material": "W(110) on LiGaO₂(100) (β-NaFeO₂ structure)", "family": "metal films on oxides and halides", "design": {"metal": "W(110)", "substrate": "LiGaO2(100)"}, "interface": "W(110) on LiGaO₂(100) (β-NaFeO₂ structure)", "metal_structure": "bcc", "model": "A clean film on a clean face, at 0 K. It is strained to a common cell with at least six of its atoms to a layer, and never to a smaller one or a multiple of that, even where the two lattices match, so it usually meets the face at many different sites. The work of adhesion is the work to part them, or twice the metal's surface energy if that is less. The contact angle follows from it by the Young–Dupré equation.", "method": "r²SCAN+rVV10 with PAW, in the DFT code. The learned potential PET-MAD searched for the face's reconstruction and the film's placing, and DFT relaxed the lowest that it found, with the ceramic's lower half held and the film's outer layers rigid. There is no dipole correction. The search had left different reconstructions on the slab's top and its underside, and the film was laid on each. The first is the top's, and the second is the underside's, copied to the top. The work is counted from the more stable interface, which is the first, to the lower of the two bare slabs and of the two free films. The structures, the distances and the work before the sides relax are that interface's. The ceramic's surface energy is that of a slab with the lower of those two reconstructions on both sides, by r²SCAN+rVV10, with its own PAW datasets and a smooth cutoff centred on 540 eV. Each material's crystal, the ceramic's surface energy and the metal's were calculated once beforehand, and aren't among this design's timed runs. The crystals are from the DFT code, and a surface energy whose method isn't given above is from the DFT code.", "check_against_measurements": {"summary": "The work of adhesion was compared with published wetting, mostly read at second hand (Harding 1970, Ogino 1973, Li 1992, Gladkikh 2015, and others). Nearly all is of liquid drops, whose works were divided by 0.78, the median ratio of the liquids' measured tensions to the calculated surface energies. On 46 pairs, changes were 0.73 J/m² off, against 0.84 for predicting none, but changes of substrate alone were no better than predicting none, and Fe, Co and Ni on silica came out about 1 J/m² too low. So the least change is supported only for a change of metal. A single contact angle, fitted to all pairs, does better, at 0.60. Pairs that reacted in the laboratory were left out, though some are allowed here, such as Ti on MgO. The angle was not scored, and the height and the barrier are unchecked. Three pairs that were found later, on Y₂O₃ and BaTiO₃, were missed by 0.4 to 0.6 J/m², and leave those figures nearly as they are. Only 16 of the listed crystals were compared, so the rest are unchecked, as are films of Sb, Bi and compounds.", "properties": {"work of adhesion": {"bar": "missed, with an error in a change of 0.73 J/m² where at most 0.45 was allowed, and 73% of signs right where 80% were needed", "least_change_taken_as_resolved": "0.8 J/m²"}}, "failed": {"a work of adhesion's change between two substrates": "an error in a change of 0.68 J/m², against a bar of 0.45 and 0.60 for predicting no change"}}, "caution": "Some of these results are doubtful; see the notes after them.", "work_of_adhesion_J_per_m2": 1.89, "work_to_part_J_per_m2": 1.89, "work_to_part_before_sides_relax_J_per_m2": 3.8, "work_to_part_by_PET_MAD_J_per_m2": null, "given_back_as_sides_relax_J_per_m2": null, "contact_angle_degrees": 121, "metal_surface_energy_J_per_m2": 3.91, "ceramic_surface_energy_mean_of_both_faces_J_per_m2": 0.98, "first_layer_above_highest_ceramic_atom_angstrom": 2.03, "first_layer_to_nearest_ceramic_atom": {"W–O": {"least_angstrom": 1.97, "mean_angstrom": 2.69, "film_atoms": 9, "film_atoms_near_the_least": 3, "near_means_within_angstrom": 0.35}, "W–Ga": {"least_angstrom": 2.67, "mean_angstrom": 3.0, "film_atoms": 9, "film_atoms_near_the_least": 6, "near_means_within_angstrom": 0.35}, "W–Li": {"least_angstrom": 2.83, "mean_angstrom": 3.18, "film_atoms": 9, "film_atoms_near_the_least": 4, "near_means_within_angstrom": 0.35}}, "in_the_top_angstrom_of_a_cell_of_the_bare_face": "4 O, 2 Li and 2 Ga, for the reconstruction under the film", "area_angstrom2": 63.1, "film_principal_strains": [0.0476, -0.0523], "angle_as_laid_between_film_shortest_in_plane_bond_and_face_shortest_repeat_degrees": 32.4, "k_mesh": [5, 2, 1], "electron_barrier_with_HSE06_edges_eV": 1.14, "ceramic_HSE06_gap_on_its_mesh_eV": 5.14, "barrier_range_over_the_middle_atoms_eV": 1.45, "barrier_definition": "The bulk's HSE06 conduction edge, lined up on the electrostatic potential at the slab's middle atoms, less the slab's r²SCAN+rVV10 Fermi level. The range is the span of those atoms' line-ups. That span is between single sites of a thin, relaxed slab, and isn't the mean's error. In 173 test designs the innermost atoms alone moved the mean by at most about 0.25 eV.", "crystals": ["LiGaO₂ is indexed in Pna21, with a = 5.373 Å, b = 6.331 Å, c = 4.986 Å, as DFT relaxed it. It started from the Crystallography Open Database's entry 1526802, which PET-MAD relaxed first."], "structure_relaxed_by_PET_MAD": {"cell_angstrom": [[0.0, 4.986, 0.0], [-12.663, 0.0, 0.0], [0.0, 0.0, 28.867]], "elements": ["O", "O", "Ga", "Ga", "Li", "Li", "O", "O", "O", "O", "Li", "Li", "Ga", "Ga", "O", "O", "O", "O", "Ga", "Ga", "Li", "Li", "O", "O", "O", "O", "Li", "Li", "Ga", "Ga", "O", "O", "O", "O", "Ga", "Ga", "Li", "Li", "O", "O", "O", "O", "Li", "Li", "Ga", "Ga", "O", "O", "O", "O", "Ga", "Ga", "Li", "Li", "O", "O", "O", "O", "Li", "Li", "Ga", "Ga", "O", "O", "W", "W", "W", "W", "W", "W", "W", "W", "W", "W", "W", "W", "W", "W", "W", "W", "W", "W", "W", "W", "W", "W", "W", "W", "W", "W", "W", "W", "W", "W", "W", "W", "W", "W", "W", "W"], "positions_angstrom": [[-2.401, 0.642, 5.5], [-8.732, 0.642, 5.5], [-3.971, 0.051, 6.17], [-10.302, 0.051, 6.17], [-11.949, 2.515, 5.519], [-5.618, 2.515, 5.519], [-5.557, 0.669, 5.578], [-11.888, 0.669, 5.578], [-0.811, 3.185, 6.207], [-7.142, 3.185, 6.207], [-2.34, 2.503, 5.521], [-8.672, 2.503, 5.521], [-0.82, 4.982, 6.258], [-7.151, 4.982, 6.258], [-3.992, 3.185, 6.326], [-10.323, 3.185, 6.326], [-0.87, 0.578, 8.069], [-7.202, 0.578, 8.069], [-3.97, 2.577, 8.057], [-10.301, 2.577, 8.057], [-0.788, 2.545, 7.984], [-7.119, 2.545, 7.984], [-3.9, 0.679, 8.064], [-10.231, 0.679, 8.064], [-2.444, 3.165, 8.901], [-8.775, 3.165, 8.901], [-5.544, 0.05, 8.96], [-11.876, 0.05, 8.96], [-2.368, 0.029, 8.968], [-8.699, 0.029, 8.968], [-5.466, 3.073, 9.004], [-11.798, 3.073, 9.004], [-2.368, 0.584, 10.72], [-8.698, 0.585, 10.73], [-5.569, 2.508, 10.754], [-11.868, 2.564, 10.779], [-2.391, 2.546, 10.734], [-8.749, 2.56, 10.784], [-5.631, 0.653, 10.839], [-11.942, 0.707, 10.851], [-0.744, 3.192, 11.596], [-7.076, 3.151, 11.636], [-3.962, -0.01, 11.632], [-10.295, 0.122, 11.706], [-0.837, 0.057, 11.608], [-7.181, 0.021, 11.621], [-4.056, 3.023, 11.722], [-10.41, 3.138, 11.822], [-0.91, 0.629, 13.358], [-7.203, 0.545, 13.388], [-3.937, 2.403, 13.437], [-10.395, 2.66, 13.605], [-0.827, 2.566, 13.467], [-7.117, 2.541, 13.534], [-3.841, 0.562, 13.492], [-10.196, 0.815, 13.584], [-2.465, 3.117, 14.334], [-8.932, 3.3, 14.627], [-5.518, 4.909, 14.157], [-11.927, 5.168, 14.162], [-2.307, 5.068, 14.47], [-8.635, 5.278, 14.547], [-5.431, 2.89, 14.44], [-11.961, 3.267, 14.467], [-13.717, 5.773, 16.747], [-12.279, 3.516, 16.42], [-10.948, 6.277, 16.797], [-16.56, 5.334, 16.753], [-15.122, 3.034, 16.49], [-19.343, 4.796, 16.815], [-18.009, 7.564, 16.372], [-22.22, 4.104, 16.744], [-20.763, 6.961, 16.68], [-13.05, 7.211, 18.885], [-11.635, 4.975, 18.894], [-10.243, 2.762, 18.896], [-15.862, 6.669, 18.854], [-14.432, 4.416, 18.857], [-18.662, 6.11, 18.897], [-17.234, 3.88, 18.863], [-21.476, 5.54, 18.9], [-20.055, 3.326, 18.89], [-13.74, 5.818, 21.131], [-12.333, 3.602, 21.131], [-10.926, 6.372, 21.131], [-16.554, 5.264, 21.131], [-15.147, 3.048, 21.131], [-19.368, 4.71, 21.131], [-17.961, 7.48, 21.131], [-22.182, 4.156, 21.131], [-20.775, 6.926, 21.131], [-13.036, 7.203, 23.367], [-11.629, 4.987, 23.367], [-10.222, 2.771, 23.367], [-15.85, 6.649, 23.367], [-14.443, 4.433, 23.367], [-18.664, 6.095, 23.367], [-17.257, 3.879, 23.367], [-21.478, 5.541, 23.367], [-20.071, 3.325, 23.367]]}, "structure_relaxed_by_DFT": {"cell_angstrom": [[0.0, 4.986, 0.0], [-12.663, 0.0, 0.0], [0.0, 0.0, 28.867]], "elements": ["O", "O", "Ga", "Ga", "Li", "Li", "O", "O", "O", "O", "Li", "Li", "Ga", "Ga", "O", "O", "O", "O", "Ga", "Ga", "Li", "Li", "O", "O", "O", "O", "Li", "Li", "Ga", "Ga", "O", "O", "O", "O", "Ga", "Ga", "Li", "Li", "O", "O", "O", "O", "Li", "Li", "Ga", "Ga", "O", "O", "O", "O", "Ga", "Ga", "Li", "Li", "O", "O", "O", "O", "Li", "Li", "Ga", "Ga", "O", "O", "W", "W", "W", "W", "W", "W", "W", "W", "W", "W", "W", "W", "W", "W", "W", "W", "W", "W", "W", "W", "W", "W", "W", "W", "W", "W", "W", "W", "W", "W", "W", "W", "W", "W", "W", "W"], "positions_angstrom": [[-2.401, 0.642, 5.5], [-8.732, 0.642, 5.5], [-3.971, 0.051, 6.17], [-10.302, 0.051, 6.17], [-11.949, 2.515, 5.519], [-5.618, 2.515, 5.519], [-5.557, 0.669, 5.578], [-11.888, 0.669, 5.578], [-0.811, 3.185, 6.207], [-7.142, 3.185, 6.207], [-2.34, 2.503, 5.521], [-8.672, 2.503, 5.521], [-0.82, 4.982, 6.258], [-7.151, 4.982, 6.258], [-3.992, 3.185, 6.326], [-10.323, 3.185, 6.326], [-0.87, 0.578, 8.069], [-7.202, 0.578, 8.069], [-3.97, 2.577, 8.057], [-10.301, 2.577, 8.057], [-0.788, 2.545, 7.984], [-7.119, 2.545, 7.984], [-3.9, 0.679, 8.064], [-10.231, 0.679, 8.064], [-2.444, 3.165, 8.901], [-8.775, 3.165, 8.901], [-5.544, 0.05, 8.96], [-11.876, 0.05, 8.96], [-2.368, 0.029, 8.968], [-8.699, 0.029, 8.968], [-5.466, 3.073, 9.004], [-11.798, 3.073, 9.004], [-2.358, 0.591, 10.708], [-8.694, 0.591, 10.715], [-5.558, 2.501, 10.753], [-11.86, 2.559, 10.782], [-2.385, 2.546, 10.748], [-8.748, 2.556, 10.794], [-5.622, 0.649, 10.811], [-11.933, 0.704, 10.834], [-0.738, 3.193, 11.584], [-7.072, 3.15, 11.608], [-3.955, -0.006, 11.627], [-10.285, 0.12, 11.712], [-0.829, 0.057, 11.605], [-7.174, 0.019, 11.6], [-4.049, 3.031, 11.699], [-10.399, 3.141, 11.802], [-0.893, 0.643, 13.334], [-7.185, 0.566, 13.34], [-3.92, 2.413, 13.425], [-10.373, 2.653, 13.591], [-0.812, 2.565, 13.486], [-7.103, 2.537, 13.51], [-3.833, 0.573, 13.468], [-10.162, 0.814, 13.572], [-2.462, 3.145, 14.305], [-8.919, 3.317, 14.596], [-5.506, 4.913, 14.123], [-11.906, 5.148, 14.146], [-2.292, 5.075, 14.459], [-8.588, 5.281, 14.547], [-5.42, 2.896, 14.407], [-11.921, 3.244, 14.461], [-13.727, 5.777, 16.719], [-12.331, 3.543, 16.433], [-10.974, 6.3, 16.746], [-16.594, 5.332, 16.712], [-15.14, 3.029, 16.511], [-19.347, 4.804, 16.757], [-18.019, 7.572, 16.352], [-22.269, 4.106, 16.726], [-20.78, 6.963, 16.646], [-13.069, 7.216, 18.847], [-11.662, 4.98, 18.856], [-10.266, 2.768, 18.857], [-15.888, 6.665, 18.816], [-14.454, 4.423, 18.827], [-18.68, 6.114, 18.857], [-17.264, 3.883, 18.825], [-21.499, 5.543, 18.858], [-20.074, 3.326, 18.844], [-13.762, 5.819, 21.088], [-12.355, 3.603, 21.088], [-10.948, 6.374, 21.088], [-16.576, 5.265, 21.088], [-15.169, 3.049, 21.088], [-19.39, 4.711, 21.088], [-17.983, 7.482, 21.088], [-22.204, 4.157, 21.088], [-20.797, 6.928, 21.088], [-13.058, 7.204, 23.323], [-11.652, 4.988, 23.323], [-10.245, 2.772, 23.323], [-15.872, 6.65, 23.323], [-14.466, 4.434, 23.323], [-18.686, 6.096, 23.323], [-17.279, 3.88, 23.323], [-21.5, 5.542, 23.323], [-20.093, 3.326, 23.323]]}, "notes_on_the_results": {"warnings": ["The ceramic's top, from which the height is taken, is at its highest O, and 0.25 Å above the bare face's. Of the atoms in its outer 1 Å, 2 of 8 O have risen by 0.12 to 0.35 Å, 2 of 4 Ga have risen by 0.50 to 0.58 Å, 1 of 4 Ga has sunk by 0.13 Å and 2 of 4 Li have sunk by 0.15 to 0.17 Å. The rest have kept their heights within 0.1 Å.", "The film lies on a reconstruction that, when bare, is 0.67 J/m² above the other. The work to part assumes that the face has time to rebuild as it's bared, and would be 2.56 J/m² if it hadn't. A film that is laid cold may stay on the lower reconstruction, where it takes 1.15 J/m² to part.", "The face's reconstructions come from short searches, so the film or the bare face may prefer yet another."], "why_null": "work_to_part_by_PET_MAD_J_per_m2 and given_back_as_sides_relax_J_per_m2 weren't calculated for the slabs that give the work to part."}, "run_times": ["search of a film's placings with PET-MAD (100 atoms): 50 s on 16 vCPUs (Intel Xeon).", "r²SCAN+rVV10 relaxation of a slab, 5 runs (36 to 100 atoms): 17 to 473 s each on 16 vCPUs (AMD EPYC, Intel Xeon).", "r²SCAN+rVV10 single point of a bare slab, 2 runs (64 atoms): 35 to 38 s each on 16 vCPUs (Intel Xeon).", "r²SCAN+rVV10 single point of a bare film in the DFT code, 2 runs (36 atoms): 67 to 73 s each on 16 vCPUs (Intel Xeon).", "r²SCAN+rVV10 single point of a joined cell, 2 runs (100 atoms): 41 to 113 s each on 16 vCPUs (AMD EPYC, Intel Xeon).", "r²SCAN+rVV10 single point of a crystal (16 atoms): 12 s on 16 vCPUs (Intel Xeon).", "HSE06 single point of a crystal (16 atoms): 16 s on 16 vCPUs (AMD EPYC).", "search of a film's placings with PET-MAD (100 atoms): 70 s on 16 vCPUs (AMD EPYC).", "r²SCAN+rVV10 relaxation of a joined cell (100 atoms): 1,162 s on 16 vCPUs (Intel Xeon).", "r²SCAN+rVV10 relaxation of a bare slab, 2 runs (64 atoms): 56 to 364 s each on 16 vCPUs (Intel Xeon).", "r²SCAN+rVV10 relaxation of a bare film in the DFT code, 2 runs (36 atoms): 57 to 101 s each on 16 vCPUs (Intel Xeon)."]}